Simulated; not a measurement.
{"formula": "GeSi7", "space_group": "P-43m", "property": "point defect", "of": {"defect": "P on Ge's site"}, "method": {"name": "r²SCAN supercell at one k-point, searched from several starting structures in PBEsol, corrected for its size, and set against HSE06's band edges", "program": "VASP 6.6.1, with our DFT code for the band edges and the permittivity, and pydefect 0.10.1 for the correction", "known_error": "Twenty donors' levels were 0.15 eV from measured ones on average, but the seven deeper than 0.1 eV were 0.4 off and the worst 1.4; formation energies were 0.5 eV off for Schottky and Frenkel pairs, nearly all in halides, and a like calculation of neutral oxygen vacancies was 0.8 eV off."}, "notes": ["Charges from +1 to −1 were calculated, in a supercell of 48 atoms whose images lie 9.5 Å apart. There, at one mean-value k-point, away from Γ, VASP relaxed seven defect structures with PBEsol, and then, with r²SCAN, the best at each charge that the defect held. A relaxation stops, often at its first step in the second functional, once it is predicted to gain under 4 meV more in the first or 8 meV in the second, and that gain is counted. One that runs out of steps may have up to 50 meV left. The size correction (after Kumagai and Oba) uses a static permittivity of 12.0.", "Only the nearest neighbours are listed, so longer bonds may be left out."], "caution": "Some of these results are doubtful; see the notes after them.", "structure": {"cell": {"a": 5.469}, "sites": [["Ge", "1a", 0, 0, 0], ["Si", "3c", 0, 0.5, 0.5], ["Si", "4e", 0.2525, 0.2525, 0.2525]], "relaxed_in": "r²SCAN", "starting_structure": "a calculated one from the Materials Project"}, "values": {"host_band_gap_eV": 0.97, "stable_charges": [1, 0], "transition_levels": [{"charges": "+1/0", "above_valence_band_eV": 0.94, "below_conduction_band_eV": 0.03, "kind": "shallow donor"}], "formation_energy_with_fermi_level_at_valence_band_top_eV": {"+1": -0.32, "0": 0.62}, "formation_energy_with_fermi_level_in_mid_gap_eV": 0.17, "growth_for_these_energies": {"favours_the_defect": "most", "chemical_potentials_from_elements_at_0_K_eV": {"P": -0.36, "Ge": 0.0}, "in_equilibrium_with": ["elemental Si", "solid SiP from the Materials Project"]}}, "ground_state": {"method": "r²SCAN", "program": "our DFT code", "energy_above_hull_meV_per_atom": 4, "magnetic_order": "none"}, "notes_on_the_results": {"notes": ["Aligned by the mean electrostatic potential, HSE06's valence-band top lies 0.25 eV below r²SCAN's, and its conduction-band bottom 0.11 eV above r²SCAN's, whose gap is 0.61 eV with the supercell's settings. Unless it is said below, a deep level stays put while those edges move, so its depth changes by that edge's shift.", "The level (+1/0) is shallow: no deeper state of its electron was found by a search that began in PBEsol, and a hydrogen-like model with a calculated band mass of 0.34 free-electron masses binds it by roughly 0.032 eV.", "At a charge of +1, it has 4 Si at 2.34 Å, where Ge had 4 Si at 2.39 Å.", "These energies put the crystal 4 meV per atom above its competing phases of other formulas, which is within the functional's error, so it is taken as level with them, which narrows the chemical potentials' range or fixes them.", "At a charge of −1 the extra electrons spread widely from each of the search's usual starting structures that settled in PBEsol, whose conduction band lies too low. So three distorted starting structures were relaxed again at a k-point where that band lies 0.45 eV higher. None gave a settled structure with those electrons localised in the gap. A DX centre isn't ruled out.", "With the Fermi level less than 0.32 eV above the valence-band top its energy is below zero, so it would form until it had pushed the Fermi level back.", "The remaining notes are on the crystal's structure and ground state.", "At its size, the gap in r²SCAN is typically 20 to 40% too narrow, by our tests, and can be under half the real one."]}, "run_times": {"this_property": ["Our DFT code, r²SCAN single point (8 atoms, 54 k-points): 7 s on 4 vCPUs (Intel Xeon Platinum 8259CL).", "Our DFT code, HSE06 single point with band energies (8 atoms, 5×5×5 k-mesh, bands at 1 k-point): 12 s on 16 vCPUs (AMD EPYC).", "Our DFT code, r²SCAN single point with band energies (8 atoms, 108 k-points, bands at 4 k-points): 5 s on 4 vCPUs (AMD EPYC).", "Our DFT code, r²SCAN DFPT Γ-point phonons, permittivity and Born charges with their ground state (8 atoms, 256 k-points, further k-points of its own for the field's response): 77 s on 4 vCPUs (Intel Xeon 6975P-C).", "pydefect, finite-size charge corrections, 6 runs: 2 to 3 s each on 4 vCPUs (AMD EPYC), summing to 14 s.", "Its runs, timed or not, include those on the perfect crystal, and any on an element, but not those behind its hull of competing phases."]}}